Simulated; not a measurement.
{"material": "amorphous SiO₂/largely crystalline HfO₂ with an oxide layer of 75% Po and 25% Ra", "family": "dipole layers between amorphous silica and largely crystalline hafnia", "design": {"dopant": "Ra", "codopant": "Po", "share": 75}, "added_cations_1e14_per_cm2": {"Po": 5.44, "Ra": 1.81}, "method": "Learned potentials made this structure. NEP89 quenched the two films, and PET-MAD relaxed them, and then, with every mass set to 25 u, melted the middle of the stack at 5000 K, held it at 3200 K for 4.5 ps, cooled it to 1400 K in 9 ps and then to 100 K, and relaxed it. r²SCAN at 500 eV (PAW, Γ point, dipole correction) then relaxed it for up to 12 steps, towards 0.12 eV/Å. Atoms tagged 0 stayed where the potentials put them, and those tagged 2 moved as one body. The undoped stacks' and crystalline oxides' values were calculated beforehand in the DFT code, with the same PAW files. A threshold shift is the vacuum step of a blank, which is the same stack with a layer of HfO₂, less this stack's.", "check_against_measurements": "This method missed its check: for six elements, differences between mean shifts were 0.32 V off, where 0.25 was allowed and predicting no change gives 0.44. That supports a large change's direction, and not its size. The other quantities are unchecked. No measured shift was compared for Po. No measured shift was compared for Ra.", "limits": "There is no silicon channel, gate metal or fixed charge, and the layer was put at the interface by hand. The potentials have no explicit long-range electrostatics. PET-MAD's energies favour large dipoles more than r²SCAN's do, so it probably exaggerates differences between layers. The slab's free faces can set its gap. The melt's height is fixed by an assumed volume for each oxide, which the added thickness mostly repeats.", "note": "This is one small glass. Its step scatters from glass to glass by 0.6 to 1.2 V, depending on the layer, so only the mean of many is a prediction. A state's shares are as the DFT code divides it among the atoms, and another division would give other shares.", "zero_of_the_shifts": "The blank only adds HfO₂ to HfO₂, which should shift nothing, yet its vacuum step lies 0.26 ± 0.05 V from that of the stack with no layer, for an unknown cause. So the zero of these shifts is unsure by about that much, and those from the blank were mostly more negative than the measured ones.", "threshold_shift_of_all_cells_V": {"mean": -1.266, "standard_error": 0.074, "cells": 126, "mean_from_the_stack_with_no_layer": -0.997}, "r2SCAN": {"vacuum_step_hafnia_less_silica_eV": 0.016, "slab_gap_eV": 2.318, "highest_filled_state_shares": {"O": 0.94, "Si": 0.0, "Hf": 0.05, "Po": 0.0, "Ra": 0.01}, "lowest_empty_state_shares": {"O": 0.46, "Si": 0.05, "Hf": 0.0, "Po": 0.47, "Ra": 0.02}, "threshold_shift_V": -1.656, "largest_force_left_eV_per_angstrom": 0.281, "dopants": {"Po": {"effective_coordination_number": 3.62, "oxygen_bond_angstrom": 2.077, "share_of_its_oxygens_on_Si": 0.45, "share_of_its_oxygens_on_Hf": 0.4}, "Ra": {"effective_coordination_number": 7.45, "oxygen_bond_angstrom": 2.892, "share_of_its_oxygens_on_Si": 0.14, "share_of_its_oxygens_on_Hf": 0.79}}, "Si_O_Si_bridges": 42, "oxygens_on_one_Si": 12, "O_O_bonds": 0}, "HSE06_on_that_structure": {"vacuum_step_hafnia_less_silica_eV": -0.001, "slab_gap_eV": 3.271}, "structure_from_the_learned_potentials": {"cell_angstrom": [10.5, 10.5, 30.0], "elements": "O O Si O Si O Si O O O O Si O Si O O Si O O O O O O Si O O O O Si O O O Si Si Si O O Si O O Si O Si O O Si Si O O Si O Si Si O Si Si O O O O O O O O O O O Si O O Si Si O O Hf Hf O O O Hf Hf O O O O Hf Hf O Hf O Hf Hf O O O O O O O Hf Hf O O O O O O O O O Hf Hf O O O Hf Hf O O Hf O Hf O O O O Hf O Hf Hf O Hf Hf O O O O O Hf O Hf O O O Po O O O O O O Po O O O O Ra O Po Po O O Ra Po O Po", "tags": "0000110011101101010100000011000010000101101100111010111101000110010010101112212211121221222121112122111121111221121212222122211122211222121212211111111111111111111111", "positions_angstrom": [[2.664, 7.051, 7.605], [5.564, 3.476, 8.076], [6.219, 0.589, 7.106], [2.446, 10.055, 9.016], [5.725, 3.605, 11.341], [8.523, 0.976, 10.745], [6.163, 3.412, 6.576], [1.375, 8.033, 5.572], [3.847, 3.0, 15.636], [5.92, 5.221, 11.352], [2.171, 1.66, 18.936], [8.824, 4.387, 7.394], [4.344, 3.411, 10.554], [10.095, 8.776, 13.874], [7.292, 1.156, 8.218], [3.255, 5.596, 16.553], [5.41, 6.345, 6.082], [3.984, 7.512, 9.704], [6.736, 7.254, 5.773], [10.299, 9.815, 10.206], [0.376, 8.959, 7.823], [8.032, 5.595, 8.073], [9.531, 3.603, 8.634], [0.558, 3.048, 8.656], [3.46, 4.846, 8.654], [6.916, 9.828, 6.372], [5.686, 3.014, 12.861], [9.471, 9.828, 12.708], [0.179, 8.973, 6.225], [4.008, 6.889, 5.388], [3.392, 2.081, 8.676], [5.607, 4.732, 5.758], [1.651, 5.249, 16.503], [7.649, 8.38, 6.564], [3.836, 6.4, 8.532], [9.908, 4.815, 6.253], [5.872, 1.86, 6.109], [9.793, 0.234, 11.414], [5.21, 6.528, 7.681], [1.616, 8.08, 10.25], [0.552, 3.089, 11.716], [7.77, 8.082, 8.174], [6.678, 6.634, 11.663], [9.92, 7.16, 9.355], [9.162, 8.438, 5.926], [3.307, 0.58, 8.054], [8.369, 6.867, 9.02], [6.756, 2.658, 10.481], [0.023, 7.332, 13.219], [0.934, 4.253, 6.148], [7.366, 5.109, 19.101], [4.21, 3.451, 8.94], [7.169, 1.176, 9.88], [7.49, 6.368, 13.052], [0.303, 8.522, 9.378], [5.469, 9.636, 11.603], [0.987, 2.714, 5.526], [5.731, 10.498, 12.947], [1.383, 4.032, 7.677], [1.86, 5.415, 5.514], [4.829, 0.07, 7.802], [1.051, 3.116, 10.174], [6.189, 10.45, 10.359], [2.594, 0.757, 6.599], [7.766, 3.491, 6.594], [0.943, 6.583, 17.116], [0.278, 0.039, 5.718], [2.464, 6.873, 5.985], [3.865, 9.558, 11.212], [0.528, 1.597, 7.908], [3.033, 8.829, 10.026], [1.073, 1.298, 6.378], [6.548, 1.411, 15.419], [2.044, 5.188, 19.098], [8.823, 4.954, 20.514], [2.486, 8.657, 24.191], [1.015, 8.66, 22.798], [9.022, 8.671, 15.024], [8.986, 8.668, 22.59], [2.487, 1.655, 24.191], [8.857, 8.784, 20.48], [7.742, 10.377, 20.245], [7.612, 7.792, 19.293], [1.34, 10.408, 24.612], [3.894, 5.674, 13.727], [2.486, 5.153, 24.189], [10.403, 3.406, 23.076], [2.457, 3.393, 20.742], [7.74, 5.158, 24.175], [3.784, 6.906, 24.561], [5.149, 6.907, 23.085], [3.623, 1.618, 20.46], [3.783, 10.406, 24.566], [7.606, 3.316, 20.857], [10.175, 1.664, 18.966], [2.337, 10.377, 20.782], [8.986, 1.657, 22.593], [5.964, 3.516, 17.079], [1.018, 5.156, 22.792], [5.147, 10.407, 23.088], [3.463, 5.248, 20.512], [4.698, 8.271, 18.682], [4.835, 10.414, 20.952], [2.301, 7.185, 20.45], [3.732, 8.661, 22.605], [4.788, 5.023, 19.063], [9.909, 6.84, 20.872], [4.938, 3.297, 20.98], [1.164, 5.154, 14.88], [6.262, 8.658, 22.792], [5.15, 3.406, 23.085], [1.072, 3.383, 19.246], [10.194, 3.417, 20.909], [6.264, 1.655, 22.799], [0.2, 1.501, 12.003], [10.405, 6.907, 23.074], [3.671, 8.762, 20.46], [9.037, 6.91, 24.543], [6.594, 10.405, 24.61], [7.739, 8.658, 24.177], [8.99, 5.159, 22.59], [6.005, 6.669, 18.836], [1.339, 3.407, 24.612], [9.035, 10.41, 24.554], [3.736, 1.654, 22.605], [10.188, 10.46, 20.964], [0.979, 0.044, 19.345], [1.767, 3.591, 12.667], [7.741, 1.656, 24.181], [10.401, 10.41, 23.078], [3.784, 3.403, 24.561], [4.869, 1.726, 16.718], [8.679, 1.615, 20.384], [6.264, 5.158, 22.791], [6.595, 3.411, 24.606], [1.342, 6.904, 24.606], [4.921, 6.944, 20.902], [9.034, 3.409, 24.546], [0.741, 6.785, 19.131], [3.736, 5.153, 22.605], [6.159, 3.388, 19.309], [1.018, 1.658, 22.796], [6.596, 6.909, 24.605], [10.056, 5.047, 18.947], [2.064, 5.666, 13.093], [7.592, 2.076, 18.651], [2.944, 0.407, 16.234], [5.908, 8.055, 11.793], [2.445, 9.266, 18.503], [10.29, 1.002, 16.177], [7.695, 6.771, 10.448], [7.065, 1.619, 13.511], [10.305, 8.766, 18.975], [1.028, 9.536, 14.351], [9.798, 4.153, 11.951], [1.125, 3.83, 17.106], [8.89, 3.37, 16.866], [5.904, 6.483, 16.864], [9.12, 5.286, 13.608], [4.964, 4.855, 15.712], [5.279, 10.148, 16.868], [8.108, 3.606, 14.25], [8.06, 9.667, 17.049], [1.366, 0.966, 15.004], [4.759, 1.898, 18.741], [3.708, 8.897, 16.93]]}, "structure_after_r2SCAN": {"cell_angstrom": [10.5, 10.5, 30.0], "elements": "O O Si O Si O Si O O O O Si O Si O O Si O O O O O O Si O O O O Si O O O Si Si Si O O Si O O Si O Si O O Si Si O O Si O Si Si O Si Si O O O O O O O O O O O Si O O Si Si O O Hf Hf O O O Hf Hf O O O O Hf Hf O Hf O Hf Hf O O O O O O O Hf Hf O O O O O O O O O Hf Hf O O O Hf Hf O O Hf O Hf O O O O Hf O Hf Hf O Hf Hf O O O O O Hf O Hf O O O Po O O O O O O Po O O O O Ra O Po Po O O Ra Po O Po", "tags": "0000110011101101010100000011000010000101101100111010111101000110010010101112212211121221222121112122111121111221121212222122211122211222121212211111111111111111111111", "positions_angstrom": [[2.664, 7.051, 7.605], [5.564, 3.476, 8.076], [6.219, 0.589, 7.106], [2.446, 10.055, 9.016], [5.715, 3.563, 11.344], [8.422, 0.81, 10.796], [6.163, 3.412, 6.576], [1.375, 8.033, 5.572], [3.776, 2.427, 15.425], [5.952, 5.168, 11.286], [2.006, 1.044, 18.71], [8.824, 4.387, 7.394], [4.328, 3.408, 10.552], [10.143, 8.375, 13.658], [7.292, 1.156, 8.218], [3.093, 5.074, 16.353], [5.41, 6.345, 6.082], [3.976, 7.517, 9.692], [6.736, 7.254, 5.773], [10.23, 9.73, 10.166], [0.376, 8.959, 7.823], [8.032, 5.595, 8.073], [9.531, 3.603, 8.634], [0.558, 3.048, 8.656], [3.46, 4.846, 8.654], [6.916, 9.828, 6.372], [5.665, 2.959, 12.856], [9.445, 9.566, 12.659], [0.179, 8.973, 6.225], [4.008, 6.889, 5.388], [3.392, 2.081, 8.676], [5.607, 4.732, 5.758], [1.499, 4.712, 16.298], [7.649, 8.38, 6.564], [3.836, 6.4, 8.532], [9.908, 4.815, 6.253], [5.872, 1.86, 6.109], [9.715, 0.066, 11.42], [5.21, 6.528, 7.681], [1.61, 8.064, 10.236], [0.554, 2.905, 11.748], [7.77, 8.082, 8.174], [6.697, 6.58, 11.659], [9.941, 7.092, 9.294], [9.162, 8.438, 5.926], [3.307, 0.58, 8.054], [8.368, 6.859, 9.018], [6.718, 2.562, 10.492], [0.006, 6.969, 12.842], [0.934, 4.253, 6.148], [7.189, 4.532, 18.964], [4.21, 3.451, 8.94], [7.118, 1.087, 9.878], [7.496, 6.263, 13.022], [0.299, 8.464, 9.354], [5.462, 9.572, 11.567], [0.987, 2.714, 5.526], [5.805, 10.467, 12.848], [1.383, 4.032, 7.677], [1.86, 5.415, 5.514], [4.829, 0.07, 7.802], [1.003, 3.008, 10.182], [6.119, 10.35, 10.256], [2.594, 0.757, 6.599], [7.766, 3.491, 6.594], [0.749, 6.01, 16.924], [0.278, 0.039, 5.718], [2.464, 6.873, 5.985], [3.84, 9.522, 11.235], [0.528, 1.597, 7.908], [3.02, 8.827, 10.03], [1.073, 1.298, 6.378], [6.618, 1.131, 15.272], [1.88, 4.567, 18.866], [8.685, 4.32, 20.314], [2.328, 8.031, 23.979], [0.857, 8.034, 22.586], [9.123, 7.909, 14.791], [8.828, 8.042, 22.378], [2.33, 1.03, 23.979], [8.726, 8.164, 20.273], [7.601, 9.733, 20.003], [7.498, 7.181, 19.062], [1.182, 9.783, 24.4], [3.881, 5.372, 13.626], [2.329, 4.528, 23.977], [10.246, 2.781, 22.864], [2.281, 2.781, 20.511], [7.582, 4.533, 23.963], [3.627, 6.28, 24.349], [4.992, 6.282, 22.873], [3.456, 1.012, 20.248], [3.626, 9.781, 24.354], [7.462, 2.69, 20.654], [10.002, 1.03, 18.728], [2.172, 9.764, 20.558], [8.829, 1.032, 22.381], [5.837, 3.029, 16.945], [0.86, 4.53, 22.58], [4.99, 9.782, 22.876], [3.292, 4.634, 20.298], [4.608, 7.759, 18.504], [4.672, 9.811, 20.728], [2.157, 6.572, 20.216], [3.574, 8.036, 22.393], [4.613, 4.439, 18.858], [9.763, 6.207, 20.654], [4.766, 2.685, 20.773], [1.045, 4.832, 14.642], [6.104, 8.033, 22.58], [4.993, 2.781, 22.873], [0.912, 2.76, 19.018], [10.049, 2.784, 20.684], [6.106, 1.03, 22.587], [0.099, 1.338, 12.001], [10.247, 6.282, 22.862], [3.512, 8.176, 20.261], [8.879, 6.285, 24.331], [6.436, 9.78, 24.398], [7.581, 8.033, 23.965], [8.832, 4.534, 22.378], [5.856, 6.099, 18.706], [1.182, 2.782, 24.4], [8.877, 9.785, 24.342], [3.578, 1.029, 22.393], [10.038, 9.838, 20.74], [0.826, -0.578, 19.11], [1.911, 3.191, 12.601], [7.584, 1.031, 23.969], [10.244, 9.785, 22.866], [3.626, 2.777, 24.349], [4.82, 1.188, 16.53], [8.515, 0.974, 20.163], [6.106, 4.533, 22.579], [6.437, 2.785, 24.394], [1.184, 6.279, 24.394], [4.779, 6.34, 20.676], [8.877, 2.783, 24.334], [0.577, 6.163, 18.94], [3.578, 4.528, 22.393], [6.007, 2.798, 19.134], [0.86, 1.033, 22.584], [6.438, 6.284, 24.393], [9.894, 4.406, 18.721], [2.102, 5.242, 12.916], [7.373, 1.42, 18.464], [2.916, -0.145, 16.032], [5.897, 7.993, 11.77], [2.319, 8.672, 18.243], [10.257, 0.413, 15.911], [7.715, 6.781, 10.447], [7.106, 1.632, 13.437], [10.171, 8.142, 18.756], [1.075, 9.099, 14.106], [10.007, 4.105, 12.13], [0.999, 3.25, 16.786], [8.738, 2.773, 16.7], [5.673, 6.007, 16.702], [9.164, 5.354, 13.726], [4.85, 4.352, 15.603], [5.249, 9.622, 16.626], [8.097, 3.515, 14.137], [7.955, 9.13, 16.869], [1.391, 0.508, 14.868], [4.574, 1.336, 18.521], [3.694, 8.335, 16.76]]}, "run_times": ["melt and quench of 2 cells with the learned potential PET-MAD, 64 runs (166 atoms): 2,063 to 6,003 s each on 4 vCPUs (AMD EPYC, Intel Xeon).", "r²SCAN relaxation, 128 runs (166 atoms): 557 to 3,109 s each on 16 vCPUs (AMD EPYC, Intel Xeon).", "HSE06 single point, 4 runs (166 atoms): 847 to 1,569 s each on 16 vCPUs (AMD EPYC, Intel Xeon)."]}